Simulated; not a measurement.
{"material": "amorphous Hf₀.₈Ti₀.₂O₁.₄₅N₀.₃₆ on Ge", "family": "amorphous insulators on silicon, germanium and other cubic channels", "design": {"channel": "Ge", "host": "Hf", "guest": "Ti", "share": 0.2, "nitrogen": 0.2}, "what": "one periodic stack of amorphous Hf₀.₈Ti₀.₂O₁.₄₅N₀.₃₆ and Ge(001), with two interfaces", "formula": "Hf36Ti9Ge88N20O76", "method": "A stack is periodic, with two abrupt interfaces on Ge(001), and has no native oxide, interlayer, hydrogen or fixed charge. The insulator has just enough extra anions to take the electrons of the faces' cut bonds. The insulator was melted and quenched between the faces by the learned potential PET-MAD, with every mass set to 25 u, under restraints that keep the channel whole, its back bonds free of anions, the anions apart and the film unpolarised. Then r²SCAN relaxed it for up to about eight steps at one k-point, with the channel's inner planes held, and lined up the two sides by the potentials at their atoms. The insulator's edges are medians over 6 cells of the glass alone, which PET-MAD quenched and r²SCAN relaxed. They are from PBE0 with 1/ε∞ of exact exchange, in one snapshot of PET-MAD's zero-point and 300 K vibrations. The channel's edges are HSE06's at r²SCAN's lattice, with the valence edge raised as spin–orbit coupling raises r²SCAN's. The code is our DFT code, but for the channel's lattice and spin–orbit shift and the glass's ε∞, which are VASP's.", "check_against_measurements": {"summary": "This method failed its check, against internal photoemission from one group on 12 channels and photoemission from seven groups on silicon. Between channels, a change in the insulator's conduction edge over the channel's valence edge was 0.68 eV off (root mean square), where 0.5 was allowed and predicting no change gives 0.70. A change of insulator was 0.69 eV off for electrons, against 0.64, and 0.87 for holes, against 0.92. Without silica, both were about twice as far off as predicting no change. Against internal photoemission, the conduction edges of insulators other than silica lay 0.5 eV too low on silicon, on average, and 0.5 eV too high on germanium. Barriers for holes were 0.7 eV too high on average, and Al₂O₃'s and HfO₂'s on silicon 0.9 to 2.3 eV too high. Nine of the alloy channels weren't compared, SiGe among them. The channel's gap, which the barrier for electrons subtracts, is unchecked, as are the density, the permittivity and the bonds.", "properties": {}}, "caveats": ["The potential feels no long-range field, and it sets where the ions near the interface end up, and so the interface's dipole. Melting eight pairs again in r²SCAN moved their mean barriers by up to 0.7 eV, and the standard errors leave that out.", "A stack has a gap if r²SCAN gives it over 0.3 eV at its one k-point. The others are averaged in, and the mean is unsound if they are the majority.", "By our own rule, a cell is partly crystallised if its cations' strongest Bragg peak is over half a perfect crystal's. Glassy ones have 0.15 to 0.4 of it, and some lie between.", "The hybrid's gaps of these glasses can miss those of real films by about 2 eV either way. Silica's is 9.9 eV against a measured 8.9 (Afanas'ev and Stesmans, 2000)."], "against_photoemission": "This very pair wasn't compared. In the check's HfO₂ on Ge, the insulator's conduction edge over the channel's valence edge is 0.52 eV above one group's measured value, and the barrier for holes is within 0.1 eV of what follows from that group's gap of the insulator. Nitrogen moves the valence edge, and this design may miss by another amount.", "this_stack": {"electron_barrier_ev": 1.656, "hole_barrier_ev": 2.198, "r2scan_gap_at_one_k_point_ev": 0.733}, "mean_of_all_stacks": {"electron_barrier_ev": 1.521, "hole_barrier_ev": 2.332, "percent_with_a_gap": 80.0}, "partly_crystallised": false, "strongest_bragg_peak_of_the_cations": 0.243, "mean_atom_of_the_channel_faces": {"bonds_to_insulator_anions": 2.062, "bonds_to_insulator_cations": 0.062, "bonds_along_the_face": 0.0, "share_with_under_four_bonds": 0.0}, "largest_force_left_ev_angstrom": 0.075, "quench_ps": 13.8, "structure_from_learned_potential": {"lattice_angstrom": [[11.361, 0.0, 0.0], [0.0, 11.361, 0.0], [0.0, 0.0, 30.684]], "sites_fractional": [["Ge", 0.0312, 0.0073, 0.4601], ["Ge", 0.2382, 0.2139, 0.4621], ["Ge", 0.9972, 0.4961, 0.4585], ["Ge", 0.287, 0.7948, 0.4647], ["Ge", 0.4902, 0.9885, 0.458], ["Ge", 0.7008, 0.2113, 0.4677], ["Ge", 0.5101, 0.5104, 0.4746], ["Ge", 0.7382, 0.7155, 0.4618], ["Ge", 0.1353, 0.3709, 0.4182], ["Ge", 0.3761, 0.1197, 0.4121], ["Ge", 0.1365, 0.8742, 0.4127], ["Ge", 0.3771, 0.6257, 0.4237], ["Ge", 0.6122, 0.3721, 0.4213], ["Ge", 0.8708, 0.1197, 0.423], ["Ge", 0.6299, 0.8662, 0.4175], ["Ge", 0.873, 0.6158, 0.4125], ["Ge", 0.9971, 0.2495, 0.3738], ["Ge", 0.2518, 0.9999, 0.3668], ["Ge", 0.0002, 0.7493, 0.3705], ["Ge", 0.2548, 0.502, 0.3731], ["Ge", 0.4984, 0.2518, 0.3702], ["Ge", 0.7518, 0.9981, 0.3725], ["Ge", 0.499, 0.7455, 0.3722], ["Ge", 0.7421, 0.4904, 0.3708], ["Ge", 0.125, 0.125, 0.324], ["Ge", 0.375, 0.375, 0.324], ["Ge", 0.125, 0.625, 0.324], ["Ge", 0.375, 0.875, 0.324], ["Ge", 0.625, 0.125, 0.324], ["Ge", 0.875, 0.375, 0.324], ["Ge", 0.625, 0.625, 0.324], ["Ge", 0.875, 0.875, 0.324], ["Ge", 0.0, 0.0, 0.2777], ["Ge", 0.25, 0.25, 0.2777], ["Ge", 0.0, 0.5, 0.2777], ["Ge", 0.25, 0.75, 0.2777], ["Ge", 0.5, 0.0, 0.2777], ["Ge", 0.75, 0.25, 0.2777], ["Ge", 0.5, 0.5, 0.2777], ["Ge", 0.75, 0.75, 0.2777], ["Ge", 0.125, 0.375, 0.2314], ["Ge", 0.375, 0.125, 0.2314], ["Ge", 0.125, 0.875, 0.2314], ["Ge", 0.375, 0.625, 0.2314], ["Ge", 0.625, 0.375, 0.2314], ["Ge", 0.875, 0.125, 0.2314], ["Ge", 0.625, 0.875, 0.2314], ["Ge", 0.875, 0.625, 0.2314], ["Ge", 0.0, 0.25, 0.1851], ["Ge", 0.25, 0.0, 0.1851], ["Ge", 0.0, 0.75, 0.1851], ["Ge", 0.25, 0.5, 0.1851], ["Ge", 0.5, 0.25, 0.1851], ["Ge", 0.75, 0.0, 0.1851], ["Ge", 0.5, 0.75, 0.1851], ["Ge", 0.75, 0.5, 0.1851], ["Ge", 0.125, 0.125, 0.1388], ["Ge", 0.375, 0.375, 0.1388], ["Ge", 0.125, 0.625, 0.1388], ["Ge", 0.375, 0.875, 0.1388], ["Ge", 0.625, 0.125, 0.1388], ["Ge", 0.875, 0.375, 0.1388], ["Ge", 0.625, 0.625, 0.1388], ["Ge", 0.875, 0.875, 0.1388], ["Ge", 0.0019, 0.9989, 0.0903], ["Ge", 0.2472, 0.2457, 0.0917], ["Ge", 0.0054, 0.4971, 0.0929], ["Ge", 0.2422, 0.7562, 0.0898], ["Ge", 0.5016, 0.9949, 0.0896], ["Ge", 0.7508, 0.2488, 0.0938], ["Ge", 0.4998, 0.5066, 0.0928], ["Ge", 0.752, 0.7497, 0.09], ["Ge", 0.1226, 0.3684, 0.0454], ["Ge", 0.3631, 0.1153, 0.0447], ["Ge", 0.111, 0.873, 0.0379], ["Ge", 0.3813, 0.6382, 0.0459], ["Ge", 0.621, 0.3721, 0.0504], ["Ge", 0.8725, 0.1236, 0.0463], ["Ge", 0.6423, 0.885, 0.04], ["Ge", 0.8894, 0.6276, 0.0472], ["Ge", 0.9809, 0.2563, 0.9988], ["Ge", 0.2571, 0.9823, 0.9909], ["Ge", 0.9691, 0.7564, 0.9873], ["Ge", 0.2799, 0.4775, 0.01], ["Ge", 0.5034, 0.2386, 0.0064], ["Ge", 0.7297, 0.0515, 0.9911], ["Ge", 0.4952, 0.7768, 0.9953], ["Ge", 0.7713, 0.4803, 0.0107], ["Hf", 0.0607, 0.5627, 0.7975], ["N", 0.8364, 0.3165, 0.882], ["O", 0.3842, 0.3652, 0.9953], ["O", 0.3085, 0.4357, 0.5923], ["O", 0.877, 0.4244, 0.7141], ["Hf", 0.8785, 0.7648, 0.6383], ["O", 0.6044, 0.1162, 0.0154], ["O", 0.7262, 0.4767, 0.7941], ["Hf", 0.3453, 0.8662, 0.5607], ["O", 0.1426, 0.9074, 0.8459], ["Hf", 0.0205, 0.002, 0.8105], ["O", 0.4983, 0.5303, 0.9377], ["Hf", 0.4318, 0.8903, 0.9033], ["O", 0.2397, 0.6258, 0.6891], ["O", 0.278, 0.1002, 0.6787], ["O", 0.3659, 0.8754, 0.7882], ["O", 0.613, 0.5915, 0.8676], ["N", 0.2046, 0.4371, 0.7876], ["O", 0.4299, 0.037, 0.5651], ["O", 0.9239, 0.3763, 0.4871], ["Hf", 0.4183, 0.586, 0.5838], ["Ti", 0.1409, 0.8619, 0.909], ["Hf", 0.0442, 0.7534, 0.529], ["Hf", 0.3572, 0.3845, 0.8263], ["O", 0.6816, 0.4149, 0.6321], ["O", 0.1067, 0.3031, 0.5561], ["O", 0.8283, 0.782, 0.9604], ["N", 0.3855, 0.9031, 0.49], ["O", 0.4418, 0.4524, 0.7732], ["O", 0.8446, 0.9755, 0.7853], ["O", 0.4491, 0.7675, 0.8534], ["N", 0.7342, 0.1023, 0.9356], ["N", 0.033, 0.58, 0.5089], ["N", 0.2754, 0.776, 0.9004], ["O", 0.6182, 0.956, 0.7922], ["Hf", 0.6002, 0.0932, 0.5594], ["N", 0.1969, 0.0027, 0.9355], ["O", 0.6605, 0.5509, 0.7124], ["Hf", 0.7072, 0.1078, 0.7708], ["O", 0.9952, 0.0944, 0.5791], ["Ti", 0.6418, 0.9533, 0.6676], ["O", 0.8007, 0.7748, 0.7131], ["O", 0.8821, 0.6382, 0.7964], ["N", 0.8694, 0.2087, 0.7699], ["O", 0.1951, 0.9519, 0.5683], ["O", 0.8776, 0.3769, 0.9841], ["Hf", 0.3028, 0.5611, 0.7445], ["O", 0.6461, 0.706, 0.7859], ["N", 0.8359, 0.2512, 0.6619], ["O", 0.3065, 0.7118, 0.6025], ["O", 0.6282, 0.6176, 0.4862], ["Hf", 0.1671, 0.6007, 0.9101], ["O", 0.474, 0.607, 0.6458], ["O", 0.5334, 0.857, 0.6983], ["N", 0.5452, 0.0756, 0.6434], ["O", 0.3967, 0.8943, 0.9728], ["O", 0.2579, 0.279, 0.9177], ["Hf", 0.108, 0.2754, 0.7955], ["O", 0.4316, 0.6802, 0.7336], ["O", 0.3223, 0.2503, 0.5096], ["O", 0.6458, 0.9254, 0.5567], ["N", 0.3438, 0.5142, 0.8719], ["Hf", 0.6466, 0.398, 0.5622], ["O", 0.2658, 0.2313, 0.8272], ["N", 0.4823, 0.451, 0.5295], ["O", 0.5877, 0.094, 0.4885], ["O", 0.9716, 0.7492, 0.5857], ["O", 0.0309, 0.8791, 0.7596], ["Hf", 0.645, 0.2345, 0.6497], ["Hf", 0.9869, 0.4318, 0.5451], ["Hf", 0.2686, 0.7799, 0.8277], ["O", 0.6197, 0.5762, 0.5804], ["Hf", 0.5791, 0.1473, 0.8927], ["O", 0.5461, 0.7561, 0.9368], ["N", 0.7165, 0.041, 0.7088], ["O", 0.0036, 0.8255, 0.6776], ["Hf", 0.8953, 0.1001, 0.6297], ["Ti", 0.386, 0.3078, 0.5616], ["N", 0.1339, 0.1092, 0.4866], ["Hf", 0.8775, 0.1466, 0.8987], ["Ti", 0.1387, 0.1369, 0.7021], ["N", 0.5369, 0.27, 0.5882], ["O", 0.6415, 0.2707, 0.7814], ["O", 0.1138, 0.6509, 0.8502], ["O", 0.5662, 0.3079, 0.6996], ["O", 0.8307, 0.4256, 0.5735], ["O", 0.7923, 0.7466, 0.5149], ["O", 0.0159, 0.6103, 0.7331], ["O", 0.8211, 0.9392, 0.6463], ["Hf", 0.8028, 0.324, 0.8173], ["Hf", 0.3683, 0.7571, 0.6694], ["O", 0.0363, 0.4472, 0.6132], ["O", 0.1209, 0.1012, 0.7672], ["Hf", 0.7333, 0.9487, 0.8457], ["Hf", 0.6524, 0.7538, 0.5559], ["Hf", 0.5169, 0.8194, 0.7644], ["O", 0.7406, 0.131, 0.599], ["O", 0.0521, 0.473, 0.9145], ["Hf", 0.8848, 0.4504, 0.9184], ["N", 0.2083, 0.6805, 0.7761], ["O", 0.3989, 0.0645, 0.8872], ["Hf", 0.6534, 0.5923, 0.6478], ["Hf", 0.1245, 0.7596, 0.7203], ["O", 0.3836, 0.9046, 0.6274], ["O", 0.9924, 0.1912, 0.9469], ["Ti", 0.9201, 0.2678, 0.7175], ["O", 0.984, 0.0716, 0.6924], ["O", 0.7465, 0.5377, 0.9571], ["N", 0.7161, 0.1369, 0.8452], ["N", 0.0694, 0.7351, 0.9419], ["Hf", 0.1534, 0.1148, 0.5547], ["O", 0.6977, 0.2587, 0.5227], ["O", 0.2544, 0.8553, 0.6993], ["O", 0.7455, 0.7794, 0.8636], ["O", 0.6905, 0.7618, 0.6221], ["O", 0.9912, 0.8926, 0.4967], ["Hf", 0.8759, 0.4274, 0.641], ["Hf", 0.5974, 0.4153, 0.7482], ["O", 0.2663, 0.5163, 0.9548], ["Ti", 0.1714, 0.3296, 0.6117], ["O", 0.4795, 0.3017, 0.8686], ["Hf", 0.231, 0.1408, 0.8861], ["Hf", 0.4029, 0.384, 0.9269], ["O", 0.2227, 0.7587, 0.5178], ["Hf", 0.8349, 0.6033, 0.7314], ["O", 0.8344, 0.5869, 0.8829], ["N", 0.2825, 0.2033, 0.597], ["O", 0.0624, 0.1541, 0.8505], ["O", 0.0857, 0.2854, 0.728], ["Ti", 0.4675, 0.6177, 0.8898], ["Ti", 0.3835, 0.0676, 0.6287], ["Hf", 0.7257, 0.6893, 0.9205], ["O", 0.5174, 0.2459, 0.9476], ["O", 0.5919, 0.9625, 0.8876], ["O", 0.4771, 0.7319, 0.549], ["N", 0.8392, 0.5971, 0.6568], ["O", 0.0959, 0.2317, 0.6499], ["O", 0.9066, 0.9864, 0.8662], ["Hf", 0.8864, 0.9273, 0.7198], ["O", 0.976, 0.3979, 0.8098], ["Ti", 0.7354, 0.6352, 0.8256]]}, "structure_after_r2scan": {"lattice_angstrom": [[11.361, 0.0, 0.0], [0.0, 11.361, 0.0], [0.0, 0.0, 30.684]], "sites_fractional": [["Ge", 0.0295, 0.0096, 0.4597], ["Ge", 0.231, 0.2214, 0.4617], ["Ge", 0.0026, 0.5153, 0.461], ["Ge", 0.2933, 0.7974, 0.4632], ["Ge", 0.4904, 0.9959, 0.4567], ["Ge", 0.6996, 0.2156, 0.4678], ["Ge", 0.5077, 0.5121, 0.473], ["Ge", 0.73, 0.7215, 0.4606], ["Ge", 0.1315, 0.3814, 0.4197], ["Ge", 0.3727, 0.1272, 0.4127], ["Ge", 0.1376, 0.8779, 0.4132], ["Ge", 0.378, 0.6284, 0.4225], ["Ge", 0.6122, 0.373, 0.4211], ["Ge", 0.8681, 0.1204, 0.424], ["Ge", 0.626, 0.8711, 0.4163], ["Ge", 0.873, 0.6237, 0.4139], ["Ge", 0.997, 0.2522, 0.3746], ["Ge", 0.2534, 0.0018, 0.3666], ["Ge", 0.0022, 0.7522, 0.3702], ["Ge", 0.2548, 0.5029, 0.372], ["Ge", 0.4987, 0.2532, 0.3694], ["Ge", 0.752, 0.9997, 0.3716], ["Ge", 0.4994, 0.7468, 0.3709], ["Ge", 0.7453, 0.4932, 0.3713], ["Ge", 0.125, 0.125, 0.324], ["Ge", 0.375, 0.375, 0.324], ["Ge", 0.125, 0.625, 0.324], ["Ge", 0.375, 0.875, 0.324], ["Ge", 0.625, 0.125, 0.324], ["Ge", 0.875, 0.375, 0.324], ["Ge", 0.625, 0.625, 0.324], ["Ge", 0.875, 0.875, 0.324], ["Ge", 0.0, 0.0, 0.2777], ["Ge", 0.25, 0.25, 0.2777], ["Ge", 0.0, 0.5, 0.2777], ["Ge", 0.25, 0.75, 0.2777], ["Ge", 0.5, 0.0, 0.2777], ["Ge", 0.75, 0.25, 0.2777], ["Ge", 0.5, 0.5, 0.2777], ["Ge", 0.75, 0.75, 0.2777], ["Ge", 0.125, 0.375, 0.2314], ["Ge", 0.375, 0.125, 0.2314], ["Ge", 0.125, 0.875, 0.2314], ["Ge", 0.375, 0.625, 0.2314], ["Ge", 0.625, 0.375, 0.2314], ["Ge", 0.875, 0.125, 0.2314], ["Ge", 0.625, 0.875, 0.2314], ["Ge", 0.875, 0.625, 0.2314], ["Ge", 0.0, 0.25, 0.1851], ["Ge", 0.25, 0.0, 0.1851], ["Ge", 0.0, 0.75, 0.1851], ["Ge", 0.25, 0.5, 0.1851], ["Ge", 0.5, 0.25, 0.1851], ["Ge", 0.75, 0.0, 0.1851], ["Ge", 0.5, 0.75, 0.1851], ["Ge", 0.75, 0.5, 0.1851], ["Ge", 0.125, 0.125, 0.1388], ["Ge", 0.375, 0.375, 0.1388], ["Ge", 0.125, 0.625, 0.1388], ["Ge", 0.375, 0.875, 0.1388], ["Ge", 0.625, 0.125, 0.1388], ["Ge", 0.875, 0.375, 0.1388], ["Ge", 0.625, 0.625, 0.1388], ["Ge", 0.875, 0.875, 0.1388], ["Ge", 0.0008, 0.0009, 0.0909], ["Ge", 0.2461, 0.2463, 0.0923], ["Ge", 0.0044, 0.4971, 0.0932], ["Ge", 0.2418, 0.7559, 0.0908], ["Ge", 0.5006, 0.9959, 0.0893], ["Ge", 0.7498, 0.2505, 0.0937], ["Ge", 0.4993, 0.5079, 0.0929], ["Ge", 0.7512, 0.7512, 0.0907], ["Ge", 0.1216, 0.369, 0.0455], ["Ge", 0.3618, 0.1179, 0.0451], ["Ge", 0.11, 0.8725, 0.0397], ["Ge", 0.3791, 0.6394, 0.0459], ["Ge", 0.6195, 0.3737, 0.0498], ["Ge", 0.872, 0.1265, 0.0461], ["Ge", 0.6431, 0.8859, 0.04], ["Ge", 0.8866, 0.6271, 0.0481], ["Ge", 0.9775, 0.2613, 0.9987], ["Ge", 0.2526, 0.984, 0.9931], ["Ge", 0.9695, 0.7547, 0.9892], ["Ge", 0.2776, 0.4793, 0.0114], ["Ge", 0.501, 0.2407, 0.0073], ["Ge", 0.7276, 0.0559, 0.9917], ["Ge", 0.4923, 0.782, 0.9971], ["Ge", 0.7685, 0.4833, 0.0113], ["Hf", 0.0554, 0.5728, 0.7986], ["N", 0.831, 0.3254, 0.882], ["O", 0.3836, 0.3695, 0.9968], ["O", 0.3027, 0.4408, 0.5925], ["O", 0.8708, 0.4346, 0.7138], ["Hf", 0.8736, 0.7725, 0.638], ["O", 0.5979, 0.1141, 0.0146], ["O", 0.7242, 0.4909, 0.7919], ["Hf", 0.3458, 0.8751, 0.5589], ["O", 0.139, 0.9156, 0.8469], ["Hf", 0.0147, 0.0076, 0.8112], ["O", 0.4906, 0.536, 0.9393], ["Hf", 0.4278, 0.8956, 0.9055], ["O", 0.2323, 0.6344, 0.6896], ["O", 0.2729, 0.1095, 0.6804], ["O", 0.3638, 0.8803, 0.7891], ["O", 0.6087, 0.5936, 0.8678], ["N", 0.1989, 0.4446, 0.7891], ["O", 0.4166, 0.0502, 0.5645], ["O", 0.9273, 0.393, 0.4879], ["Hf", 0.4093, 0.5936, 0.5836], ["Ti", 0.1349, 0.8658, 0.9107], ["Hf", 0.0641, 0.775, 0.5338], ["Hf", 0.3504, 0.3911, 0.8266], ["O", 0.6774, 0.4226, 0.6317], ["O", 0.0981, 0.3075, 0.5568], ["O", 0.8272, 0.7853, 0.9637], ["N", 0.3877, 0.9098, 0.4889], ["O", 0.4357, 0.4607, 0.7737], ["O", 0.8376, 0.9895, 0.7846], ["O", 0.4425, 0.772, 0.8562], ["N", 0.733, 0.1086, 0.9366], ["N", 0.0355, 0.5981, 0.5123], ["N", 0.27, 0.7835, 0.9027], ["O", 0.6117, 0.9669, 0.7912], ["Hf", 0.5911, 0.1003, 0.5603], ["N", 0.1876, 0.0053, 0.9387], ["O", 0.6517, 0.5608, 0.7123], ["Hf", 0.6983, 0.1208, 0.7709], ["O", 0.9997, 0.097, 0.5824], ["Ti", 0.6343, 0.9659, 0.6671], ["O", 0.7946, 0.7836, 0.7156], ["O", 0.8768, 0.6505, 0.7985], ["N", 0.8591, 0.2217, 0.7698], ["O", 0.1805, 0.9413, 0.5599], ["O", 0.8772, 0.384, 0.9845], ["Hf", 0.2977, 0.5702, 0.7446], ["O", 0.6407, 0.7198, 0.7878], ["N", 0.8338, 0.2603, 0.661], ["O", 0.2983, 0.72, 0.6024], ["O", 0.6257, 0.6178, 0.4852], ["Hf", 0.1649, 0.6027, 0.9103], ["O", 0.4672, 0.618, 0.6451], ["O", 0.526, 0.8674, 0.697], ["N", 0.5374, 0.0869, 0.6426], ["O", 0.3925, 0.8981, 0.9752], ["O", 0.2535, 0.2787, 0.9226], ["Hf", 0.0994, 0.285, 0.7977], ["O", 0.4263, 0.6888, 0.7333], ["O", 0.3125, 0.2525, 0.5107], ["O", 0.6248, 0.9312, 0.5608], ["N", 0.3376, 0.5192, 0.8733], ["Hf", 0.6424, 0.4065, 0.5608], ["O", 0.2551, 0.2411, 0.831], ["N", 0.4761, 0.4561, 0.5285], ["O", 0.5884, 0.0985, 0.4889], ["O", 0.9683, 0.7596, 0.5863], ["O", 0.0242, 0.886, 0.7607], ["Hf", 0.6419, 0.2443, 0.6499], ["Hf", 0.985, 0.4466, 0.5459], ["Hf", 0.2639, 0.7875, 0.8286], ["O", 0.6112, 0.5831, 0.5801], ["Hf", 0.5735, 0.1531, 0.8933], ["O", 0.5439, 0.7616, 0.9391], ["N", 0.7069, 0.0552, 0.7082], ["O", 0.9967, 0.8322, 0.6786], ["Hf", 0.89, 0.1061, 0.6303], ["Ti", 0.3808, 0.3141, 0.5612], ["N", 0.1268, 0.1168, 0.4865], ["Hf", 0.8732, 0.1543, 0.8976], ["Ti", 0.1326, 0.1467, 0.7034], ["N", 0.532, 0.2794, 0.5875], ["O", 0.6342, 0.2837, 0.7845], ["O", 0.1123, 0.6611, 0.8511], ["O", 0.5674, 0.3138, 0.7012], ["O", 0.8264, 0.4412, 0.5731], ["O", 0.7737, 0.7679, 0.5129], ["O", 0.0086, 0.6191, 0.7349], ["O", 0.8149, 0.9467, 0.6483], ["Hf", 0.7956, 0.3376, 0.8175], ["Hf", 0.3597, 0.7665, 0.6687], ["O", 0.0325, 0.4556, 0.614], ["O", 0.1127, 0.1105, 0.7694], ["Hf", 0.7259, 0.9558, 0.8446], ["Hf", 0.6438, 0.7605, 0.556], ["Hf", 0.5128, 0.8288, 0.7629], ["O", 0.7346, 0.1351, 0.5996], ["O", 0.048, 0.477, 0.9116], ["Hf", 0.881, 0.4572, 0.9186], ["N", 0.2038, 0.6884, 0.7767], ["O", 0.3885, 0.068, 0.8894], ["Hf", 0.6476, 0.5994, 0.6475], ["Hf", 0.1177, 0.768, 0.7209], ["O", 0.372, 0.9154, 0.6265], ["O", 0.9884, 0.1995, 0.9463], ["Ti", 0.9144, 0.2799, 0.7177], ["O", 0.9796, 0.0798, 0.6925], ["O", 0.7413, 0.5436, 0.9583], ["N", 0.7105, 0.1435, 0.8466], ["N", 0.0657, 0.7356, 0.943], ["Hf", 0.1523, 0.118, 0.5538], ["O", 0.6974, 0.2685, 0.5222], ["O", 0.2473, 0.8638, 0.6995], ["O", 0.7375, 0.7882, 0.8663], ["O", 0.6881, 0.7665, 0.6217], ["O", 0.9931, 0.8947, 0.4973], ["Hf", 0.8714, 0.4379, 0.6407], ["Hf", 0.5916, 0.4259, 0.749], ["O", 0.2575, 0.5171, 0.9564], ["Ti", 0.1654, 0.3365, 0.6114], ["O", 0.471, 0.3068, 0.8701], ["Hf", 0.2215, 0.1462, 0.8889], ["Hf", 0.3975, 0.3875, 0.9283], ["O", 0.2389, 0.7525, 0.5162], ["Hf", 0.8266, 0.6116, 0.7329], ["O", 0.8289, 0.5958, 0.8844], ["N", 0.2755, 0.2084, 0.5977], ["O", 0.0511, 0.1609, 0.8527], ["O", 0.0782, 0.2944, 0.7306], ["Ti", 0.4652, 0.6206, 0.8904], ["Ti", 0.3752, 0.0778, 0.6299], ["Hf", 0.7238, 0.6976, 0.9234], ["O", 0.5154, 0.2514, 0.9486], ["O", 0.5855, 0.97, 0.888], ["O", 0.4698, 0.738, 0.5489], ["N", 0.8326, 0.6062, 0.6581], ["O", 0.0961, 0.2458, 0.6535], ["O", 0.8984, 0.9909, 0.8659], ["Hf", 0.8801, 0.935, 0.7203], ["O", 0.9691, 0.4091, 0.8106], ["Ti", 0.7316, 0.648, 0.8274]]}, "definitions": "The barrier for holes is the channel's valence edge less the insulator's, and that for electrons is the insulator's conduction edge less the channel's. By our own rule, the glass's valence edge passes over one filled level for every 20 anions, which in oxides usually puts it 0.2 to 0.7 eV under the highest, and with nitrogen can put it further. Its conduction edge passes over up to as many empty levels that are spread over fewer than ten atoms.", "run_times": ["r²SCAN and HSE06 on the channel's crystal in our DFT code (8 atoms): 44 s on 16 vCPUs (Intel Xeon).", "melt, quench and vibrations of the glass with PET-MAD, 6 runs (99 atoms): 696 to 803 s each on 4 vCPUs (Intel Xeon).", "r²SCAN relaxation of the glass in our DFT code, 6 runs (99 atoms): 232 to 465 s each on 16 vCPUs (AMD EPYC, Intel Xeon).", "levels of the glass in our DFT code, once with HSE06 and twice with dielectric-dependent PBE0, 6 runs (99 atoms): 440 to 989 s each on 16 vCPUs (AMD EPYC, Intel Xeon).", "melt and quench of the insulator on the channel with PET-MAD, 10 runs (229 atoms): 404 to 2,013 s each on 16 vCPUs (AMD EPYC, Intel Xeon).", "r²SCAN relaxation of the stack in our DFT code, 10 runs (229 atoms): 400 to 753 s each on 16 vCPUs (AMD EPYC, Intel Xeon)."]}